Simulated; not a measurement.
{"step": "MoHCp(CO)3* → MoHCp(CO)2* + CO*", "covered_by": "NH*, 16 in the cell, or 9.1 a nm²", "abbreviations": {"Cp": "cyclopentadienyl, C5H5"}, "face": "Mo(110)", "about": "Part of a network of reactions for the thermal atomic layer deposition of Mo on itself. The slab was cut from the crystal at rev-vdW-DF2's lattice (a = 3.149 Å), and is 6.7 Å thick, with its lowest 50% of atoms held. In rev-vdW-DF2's tests of this slab with Cl, CO and an adatom, a finer k-mesh than the energies' moved an energy of adsorption by up to 0.03 eV (1.5%), a wider cell (where the site was the same) by 0.02 eV (0.8%), and more held layers by 0.02 eV (0.9%), where the percentages are of those energies' mean size. ", "method": "Plane-wave PAW DFT in our DFT code. rev-vdW-DF2 made the structures and vibrations, from starts that learned potentials proposed, and r²SCAN+rVV10, optB88-vdW and RPBE are single points on those structures. optB88-vdW is close kin to rev-vdW-DF2, so their agreement shows little. RPBE has no dispersion, so it binds large fragments too weakly, to the slab and to each other. A star marks what is adsorbed. Energies are electronic, with no zero-point energy unless they say so. PET-MAD ran with D3 dispersion. The slab is Mo100, with its lowest 50 atoms held, in a cell of 1.75 nm² by 25 Å, with a dipole correction. Its k-mesh is 2×2 shifted for structures and 3×3 for energies, which are extrapolated from a Gaussian smearing of 0.2 eV. Each energy had a search for lower electronic states. rev-vdW-DF2's also tested for a magnet, and the other methods have spin only where it found one. In a bond or a structure the slab's atoms are marked (s) and the layer's (l), and z is from the slab's highest atom under the layer alone. Atoms count as bonded within 1.22 times the sum of their covalent radii plus 0.1 Å, and hollows of different stacking aren't told apart. Wavenumbers are with the slab held still, so by the reduced mass the stretch of a bond to one of its atoms is too low, by up to about half where that atom is much the lighter. The layer is held still too, so the stretch of a heavy atom's bond to one of its light atoms can be several times too low. The layer's copies are spectators, and whatever the equation names is added to them. Every structure has that same count, which stay whole on the slab but are arranged anew, and its energy is taken against the layer alone, as its own search arranged it, which needn't be the lowest way. What is added can squeeze the spectators into the rest of a small cell, which can cost more than on a wide face at this coverage. Only a metal atom that is added, bare or in a complex, may bond to spectators, and not if one of its ligands is their like. Any other bond to one counts as another species, and so as another step. Whether such a layer would form, or last at a process's temperature, isn't tested here. Each reactant and product is at its lowest found, in a cell of its own with the whole layer. But MoHCp(CO)3* was sought by landing the free molecule, so a lower form may lie behind a barrier. A path may pass through such a form, and the values still count from the given one.", "the_layer_alone_in_rev-vdW-DF2": {"copies_by_their_bonds": {"N to 3 Mo": 11, "N to 4 Mo": 5}}, "search": "The learned potential PET-MAD began 18 scans and 40 guesses with the bonds half made, tried tops in 64 further arrangements of the spectators, and refined the lowest. DFT tried 2 of its lowest paths, and a lower one may exist. Moves between sites, of the spectators too, are taken to be faster than the step.", "known_errors": ["Against 15 barriers of small molecules on Ru, Rh, Ir and NiAl, derived from measurements (three are those of functionals that match molecular beams, one of them RPBE), the mean absolute error was 0.41 eV (46% of the mean size) in rev-vdW-DF2, 0.50 (55%) in r²SCAN+rVV10, 0.35 (39%) in optB88-vdW and 0.16 (18%) in RPBE. On average rev-vdW-DF2 put the 7 from the gas 0.56 eV (77%) too low, the 5 splittings on the surface 0.29 eV (31%) too low and the 3 recombinations 0.28 eV (22%) too high. In rev-vdW-DF2, 29 differences between them of over 0.2 eV (0.87 on average) were 58% off, and 86% had the right sign. So rev-vdW-DF2 missed our pass mark (0.2 eV and 25%, with differences under 50% off and 85% right in sign). RPBE met it. Trends between faces are barely tested. No measured case had a halogen, a precursor or a large ligand, or was on Mo or a silicide.", "In all 26 whole reactions that were checked against tabulated enthalpies (of metal halides, carbonyls and RuO₄), all four methods put the way from the gaseous precursor to the film too far uphill, by a mean 1.6 to 1.9 eV a molecule (47% to 57% of the mean size). Their spread doesn't show this error, and how it's shared among the steps is unknown.", "That check is of clean faces. Among spectators only two values were checked, water's binding among O on Ru and CO's barrier to burning among O on Rh (with 0.44 of a layer, against the measured 0.5), and the mean absolute error was 0.18 eV (20% of the mean size) in rev-vdW-DF2, 0.33 (37%) in r²SCAN+rVV10, 0.18 (21%) in optB88-vdW and 0.27 (30%) in RPBE. These are too few for a pass.", "A lower arrangement may exist. A fragment that is no step's reactant has seldom had such a start.", "Of 161 random states and tops on covered faces, a search twice as long from another seed found one lower by over 0.1 eV for 29 (18%), by 1.12 eV at most, and only a higher one for 25. It found one for 1 of the 2 that had none.", "In 14 random cases with no spin in the narrower cells, VASP's r²SCAN+rVV10 gave the saddles' heights over their two ends within 0.008 eV of this program's on average (1.0% of their mean size), and 0.04 eV at worst."], "outcome": "The top is a saddle that was converged on DFT's forces, with a negative curvature along its mode. DFT relaxations from its two sides gave the structures before and after it. Those could stop at 0.05 eV/Å, so either may be a shelf and no true minimum.", "top_above_the_reactants_eV": {"covered": {"rev-vdW-DF2": 0.29, "r²SCAN+rVV10": 0.31, "optB88-vdW": 0.24, "RPBE": 0.16, "range": "0.15 eV, 60% of their mean size (0.07 eV without RPBE)"}, "clean": {"rev-vdW-DF2": 0.03, "r²SCAN+rVV10": 0.01, "optB88-vdW": 0.02, "RPBE": 0.01}}, "top_above_the_free_molecule_eV": {"covered": {"rev-vdW-DF2": -3.99, "r²SCAN+rVV10": -4.51, "optB88-vdW": -3.71, "RPBE": -0.94, "range": "3.57 eV, 109% of their mean size (0.80 eV without RPBE)", "signs": "agree"}, "clean": {"rev-vdW-DF2": -5.45, "r²SCAN+rVV10": -5.97, "optB88-vdW": -5.22, "RPBE": -2.88}}, "rise_of_the_top_from_the_clean_face_eV": {"rev-vdW-DF2": 1.45, "r²SCAN+rVV10": 1.46, "optB88-vdW": 1.5, "RPBE": 1.94, "range": "0.49 eV, 31% of their mean size (0.05 eV without RPBE)", "signs": "agree"}, "entrance": "PET-MAD pressed the molecule through the layer onto the slab and lifted it off in several ways, and DFT relaxed only the highest point of the lowest one or two, with the height of its centre held and springs that keep its bonds from stretching far, which can raise it. A point whose layer then moved by over 0.8 Å is passed over, so the easiest way in may be lower. It lay 3.5 Å from the slab, and at -0.32 eV against the free molecule in rev-vdW-DF2. So no clear barrier over the gas was seen, but the potential may hide one further in. The layer moved by up to 0.5 Å in that relaxation, so a point further in may lie higher.", "rates": {"about": "By transition-state theory, at kT/h over the highest in free energy of the top and the two sides, with no tunnelling, diffusion or count of equivalent paths. Where two fragments meet, a constant is per site, and is to be multiplied by both coverages. The adsorbate's atoms vibrate harmonically on a rigid slab, with imaginary modes and those under 50 cm⁻¹ raised to that, which understates the entropy of what is loosely bound. They leave out the layer's own vibrations and the entropy of its arrangements. The products apart have no energy here, so no rise to them is counted.", "°C": [200, 300, 400], "forward": {"rev-vdW-DF2_zero_point_change_to_the_top_eV": -0.01, "rev-vdW-DF2_prefactor_over_the_top_at_300_°C_per_s": "1.1e+13", "log10_rate_constant_per_s": {"rev-vdW-DF2": [10.0, 10.6, 11.0], "r²SCAN+rVV10": [9.8, 10.4, 10.8], "optB88-vdW": [10.5, 11.0, 11.3], "RPBE": [11.4, 11.7, 11.9], "range": [1.6, 1.3, 1.1], "range_without_RPBE": [0.7, 0.6, 0.5]}}, "from_the_gas": {"about": "Of an ideal gas that is trapped at every collision, and then either leaves or takes this step, on 15 sites a nm². It assumes a free way to where the path begins, which may be a ready hole in the layer, so the real chance may be orders of magnitude lower.", "collisions_per_site_and_s_at_10_Pa": [5100.0, 4700.0, 4300.0], "log10_chance_per_collision_if_the_way_in_is_free": {"rev-vdW-DF2": [0.0, 0.0, 0.0], "r²SCAN+rVV10": [0.0, 0.0, 0.0], "optB88-vdW": [0.0, 0.0, 0.0], "RPBE": [0.0, -0.2, -1.1], "range": [0.0, 0.2, 1.1], "range_without_RPBE": [0.0, 0.0, 0.0]}}}, "in_rev-vdW-DF2": {"apart": {"MoHCp(CO)3*": "Mo to 4 Mo; C to 3 Mo (×3); O to 1 Mo (×3); H to 2 Mo"}, "along_the_path": {"before": {"eV_against_the_top_on_the_structures_mesh": -0.29, "parting_Mo1–C12_Å": 2.19, "bonded": "Mo to 4 Mo; C to 3 Mo (×3); O to 1 Mo (×3); H to 2 Mo"}, "top": {"eV_against_the_top_on_the_structures_mesh": 0.0, "parting_Mo1–C12_Å": 2.96, "bonded": "Mo to 4 Mo; C to 3 Mo (×3); O to 1 Mo (×2); H to 2 Mo"}, "after": {"eV_against_the_top_on_the_structures_mesh": -0.61, "parting_Mo1–C12_Å": 4.7, "bonded": "Mo to 4 Mo; C to 2 Mo; C to 3 Mo (×2); O to 1 Mo (×2); H to 2 Mo"}}, "at_the_top": {"bonds_to_the_slab_Å": {"Mo1–Mo(s)": [2.75, 2.95, 3.11, 3.19], "C12–Mo(s)": [2.13, 2.31, 2.35], "C14–Mo(s)": [2.27, 2.38, 2.38], "O15–Mo(s)": [2.15], "C16–Mo(s)": [2.17, 2.31, 2.31], "O17–Mo(s)": [2.07], "H18–Mo(s)": [1.93, 1.98]}, "own_bonds_Å": {"Mo1–C2": 2.34, "Mo1–C4": 2.36, "C2–C4": 1.42, "Mo1–C6": 2.39, "C4–C6": 1.42, "Mo1–C8": 2.39, "C6–C8": 1.42, "Mo1–C10": 2.34, "C2–C10": 1.43, "C8–C10": 1.43, "C12–O13": 1.21, "Mo1–C14": 1.96, "C14–O15": 1.27, "Mo1–C16": 2.04, "C16–O17": 1.31, "Mo1–H18": 1.85}, "bader_charge_e": -2.47, "bader_charges_e": {"Mo1": 1.2, "C2": -0.12, "C4": -0.11, "C6": -0.13, "C8": -0.12, "C10": -0.12, "C12": 0.34, "O13": -1.13, "C14": 0.08, "O15": -1.13, "C16": -0.07, "O17": -1.09}, "work_function_eV": {"the_layer_alone": 3.08, "with_it": 3.32}, "wavenumbers_cm-1": "151i 58 71 88 131 147 164 165 204 211 239 311 315 321 323 334 359 367 384 439 461 490 500 566 590 597 783 799 815 822 829 880 906 996 999 1005 1045 1055 1057 1118 1209 1244 1317 1349 1363 1369 1416 1421 1554 3125 3141 3156 3159 3171", "to_the_nearest_spectators_Å": ["H18–N(l) 2.34", "O17–N(l) 2.61", "O15–N(l) 2.63"], "structure_Å": "Mo1 0.00 0.00 2.19; C2 0.79 0.61 4.30; H3 1.68 1.23 4.35; C4 -0.55 1.08 4.22; H5 -0.86 2.12 4.20; C6 -1.41 -0.05 4.12; H7 -2.49 -0.02 4.01; C8 -0.60 -1.22 4.15; H9 -0.94 -2.25 4.07; C10 0.76 -0.81 4.25; H11 1.62 -1.48 4.26; C12 0.41 -2.83 1.42; O13 0.62 -3.19 2.56; C14 -0.37 1.83 1.58; O15 -0.54 3.00 2.05; C16 1.93 0.00 1.51; O17 3.05 0.38 2.05; H18 -1.57 -0.38 1.28; Mo(s) -1.00 -1.70 -0.01; Mo(s) -1.86 1.02 -0.08; Mo(s) 1.71 -1.52 -0.02; Mo(s) 0.81 1.07 -0.21; Mo(s) 0.15 -4.22 -0.18; Mo(s) -0.40 3.60 -0.01; Mo(s) 3.49 0.98 0.12; N(l) -2.48 -2.54 1.21; N(l) 4.92 2.00 1.20; N(l) -1.85 4.95 0.89"}}, "doubts": ["Some of these results are doubtful; see the notes after them."], "notes_on_the_results": {"doubts": ["In rev-vdW-DF2 1 of 6 starts of MoHCp(CO)3* didn't stay as they were. The lowest of those became MoHCp(CO)2* + CO*, 0.17 eV below the given state, which may be short-lived.", "On PET-MAD 12 of 56 starts of MoHCp(CO)3* broke up, so it may split where it reaches the slab, as most of those starts put it in a ready hole in the layer. Its state is only the lowest that stayed whole.", "In rev-vdW-DF2 1 of 4 starts of MoHCp(CO)3* on the clean face didn't stay as they were. The lowest of those became MoCp(CO)3* + H*, 1.11 eV below the given state, which may be short-lived.", "On PET-MAD 49 of 112 starts of MoHCp(CO)3* on the clean face broke up, so it may split as it lands. Its state is only the lowest that stayed whole."]}, "run_times": ["a search for a fragment's layers with the learned potential PET-MAD (158 atoms): 1,638 s on 16 vCPUs (AMD EPYC).", "anneals by molecular dynamics, and relaxations with a learned potential, and not DFT (132 atoms): 91 s on one shared H100.", "relaxations with a learned potential, and not DFT (132 atoms): 2 s on one shared H100.", "rev-vdW-DF2 relaxation of a slab in our DFT code, 5 runs (132 atoms): 108 to 165 s each on 16 vCPUs (AMD EPYC).", "rev-vdW-DF2 single point on a slab in our DFT code, with a search for lower electronic states, 3 runs (132 atoms): 90 to 723 s each on 16 vCPUs (AMD EPYC).", "a search for a fragment's poses with the learned potential PET-MAD (118 atoms): 1,747 s on 16 vCPUs (AMD EPYC).", "a search for a step's saddles with the learned potential PET-MAD, 2 runs (118 to 150 atoms): 1,671 to 3,184 s each on 16 vCPUs (AMD EPYC, Intel Xeon).", "a search for a fragment's poses among spectators with the learned potential PET-MAD (150 atoms): 2,312 s on 16 vCPUs (Intel Xeon).", "rev-vdW-DF2 search for a saddle and its ends in our DFT code, with the learned potential PET-MAD choosing the steps (150 atoms): 2,496 s on 16 vCPUs (Intel Xeon).", "r²SCAN+rVV10 single point on a slab in our DFT code, with a search for lower electronic states, 2 runs (132 to 150 atoms): 300 to 503 s each on 16 vCPUs (AMD EPYC).", "optB88-vdW single point on a slab in our DFT code, with a search for lower electronic states, 2 runs (132 to 150 atoms): 181 s each on 16 vCPUs (AMD EPYC, Intel Xeon).", "RPBE single point on a slab in our DFT code, with a search for lower electronic states, 2 runs (132 to 150 atoms): 130 to 142 s each on 16 vCPUs (AMD EPYC).", "a run of our DFT code that needed more memory (150 atoms): 311 s on 16 vCPUs (AMD EPYC).", "rev-vdW-DF2 single point on a slab in our DFT code, with a search for lower electronic states (150 atoms): 428 s on 32 vCPUs (Intel Xeon).", "rev-vdW-DF2 force constants of an adsorbate by finite differences in our DFT code, 3 runs (150 atoms): 1,440 to 5,645 s each on 16 vCPUs (AMD EPYC, Intel Xeon)."]}